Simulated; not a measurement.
{"formula": "K2SO3", "space_group": "P-3m1", "property": "electric field gradients and quadrupole couplings", "method": {"name": "r²SCAN", "program": "dft", "known_error": "In our tests on 74 crystals, 83 quadrupole couplings of various elements lay typically 10% from the measured ones, and within 25% four times in five, though small ones can be far off."}, "notes": ["The gradients are for atoms at rest. Vzz is the tensor's principal value of largest size. A coupling is the size of eQVzz/h, for the isotope's tabulated quadrupole moment Q (Stone, IAEA, INDC(NDS)-0833, 2021). A site's number counts its element's sites in the structure's order.", "The remaining notes are on the crystal's structure and ground state.", "The gap in r²SCAN is typically 20 to 30% too narrow, by our tests."], "values": {"sites": {"K1": {"Vzz_1e21_V_per_m2": -0.34, "asymmetry": 0.0, "Vzz_axis": "along c", "isotope": "39K", "quadrupole_coupling_size_MHz": 0.503, "highest_NQR_line_MHz": 0.251}, "K2": {"Vzz_1e21_V_per_m2": -1.17, "asymmetry": 0.0, "Vzz_axis": "along c", "isotope": "39K", "quadrupole_coupling_size_MHz": 1.7, "highest_NQR_line_MHz": 0.85}, "K3": {"Vzz_1e21_V_per_m2": 0.46, "asymmetry": 0.0, "Vzz_axis": "along c", "isotope": "39K", "quadrupole_coupling_size_MHz": 0.674, "highest_NQR_line_MHz": 0.337}, "S": {"Vzz_1e21_V_per_m2": -19.0, "asymmetry": 0.0, "isotope": "33S", "quadrupole_coupling_size_MHz": 31.9, "highest_NQR_line_MHz": 15.9}, "O": {"Vzz_1e21_V_per_m2": 11.9, "asymmetry": 0.08, "isotope": "17O", "quadrupole_coupling_size_MHz": 7.35, "highest_NQR_line_MHz": 2.2}}}, "structure": {"cell": {"a": 5.945, "c": 6.953}, "sites": [["K", "1a", 0, 0, 0], ["K", "1b", 0, 0, 0.5], ["K", "2d", "1/3", "2/3", 0.1724], ["S", "2d", "1/3", "2/3", 0.6795], ["O", "6i", 0.1973, 0.8027, 0.7682]], "relaxed_in": "r²SCAN", "starting_structure": "a calculated one from the Materials Project"}, "ground_state": {"method": "r²SCAN", "program": "dft", "energy_above_hull_meV_per_atom": 86, "magnetic_order": "none"}, "run_times": {"this_property": ["r²SCAN single point with electric field gradients (12 atoms, 243 k-points): 8 s on 4 vCPUs (AMD EPYC)."]}}